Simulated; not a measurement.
{"formula": "Ag12Au3In", "space_group": "P4/mmm", "property": "Bader charges", "method": {"name": "r²SCAN, with Bader's analysis of the density", "program": "our DFT code", "known_error": "In our tests on over 100 crystals, our DFT code's and VASP's mean charges of an element differed by 0.01 e in the median, and by about 0.3 e at most, in perchlorates, where our DFT code's match a calculation with all the electrons."}, "notes": ["Sites are numbered by element in the order of the structure's list, and are given only where an element's atoms differ by 0.05 e or more.", "A Bader charge is not an oxidation state: in a salt it's usually smaller, and in an alloy it also counts how the atoms share the space.", "Our own script averages the atoms' charges, and gives any maximum of the density on a bond between two like atoms of a non-metal or metalloid to those atoms.", "Electrons between the atoms, as in an electride, count as an atom's unless the density has a maximum there.", "The values leave out spin–orbit coupling."], "structure": {"cell": {"a": 4.134, "c": 16.445}, "sites": [["Ag", "1a", 0, 0, 0], ["Ag", "1b", 0, 0, 0.5], ["Ag", "2g", 0, 0, 0.2469], ["Ag", "4i", 0, 0.5, 0.1233], ["Ag", "4i", 0, 0.5, 0.3708], ["Au", "1c", 0.5, 0.5, 0], ["Au", "2h", 0.5, 0.5, 0.2461], ["In", "1d", 0.5, 0.5, 0.5]], "relaxed_in": "r²SCAN", "starting_structure": "a calculated one from the Alexandria database"}, "values": {"mean_charges_e": {"Ag": 0.05, "Au": -0.37, "In": 0.46}, "charges_of_unlike_sites_e": {"Ag1": 0.12, "Ag2": -0.15, "Ag3": 0.11, "Ag4": 0.12, "Ag5": -0.01}, "mean_basin_volumes_Å3": {"Ag": 16.9, "Au": 20.0, "In": 18.2}}, "ground_state": {"method": "r²SCAN", "program": "our DFT code", "energy_above_hull_meV_per_atom": 14, "magnetic_order": "none"}, "run_times": {"this_property": ["Our DFT code, r²SCAN single point with Bader charges (16 atoms, 768 k-points): 35 s on 16 vCPUs (Intel Xeon)."]}}